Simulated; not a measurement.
{"formula": "CF4", "space_group": "C2/c", "property": "electric field gradients and quadrupole couplings", "method": {"name": "r²SCAN+rVV10", "program": "dft", "known_error": "In our tests on 74 crystals, 83 quadrupole couplings of various elements lay typically 10% from the measured ones, and within 25% four times in five, though small ones can be far off."}, "notes": ["The gradients are for atoms at rest. Vzz is the tensor's principal value of largest size. A site's number counts its element's sites in the structure's order.", "The remaining notes are on the crystal's structure and ground state.", "In a crystal of molecules, the gap in r²SCAN+rVV10 was typically 35 to 45% narrower than by G₀W₀ in our tests."], "caution": "Some of these results are doubtful; see the notes after them.", "values": {"sites": {"C": {"Vzz_1e21_V_per_m2": -0.006, "asymmetry": 0.91, "Vzz_axis": "at 35° to its shortest bond (to F)"}, "F1": {"Vzz_1e21_V_per_m2": 28.1, "asymmetry": 0.0}, "F2": {"Vzz_1e21_V_per_m2": 28.1, "asymmetry": 0.01}}}, "structure": {"cell": {"a": 8.211, "b": 4.12, "c": 8.208, "beta": 121.02}, "sites": [["C", "4e", 0, 0.06, 0.25], ["F", "8f", 0.0376, 0.2458, 0.3971], ["F", "8f", 0.149, 0.1254, 0.7948]], "relaxed_in": "r²SCAN+rVV10", "starting_structure": "a calculated one from the Materials Project"}, "ground_state": {"method": "r²SCAN+rVV10", "program": "dft", "energy_above_hull_meV_per_atom": 0, "magnetic_order": "none"}, "notes_on_the_results": {"notes": ["By Löwdin's projections, C's p orbital along the axis of Vzz holds 0.69 electrons, and the two across it 0.69 each on average. These counts move charge from anions to cations, so they compare only between sites with like neighbours, and to about 0.03 electron. In our tests an imbalance of under 0.2 electron followed the gradient poorly.", "Where the asymmetry is near 1, Vzz's sign and axis say little."]}, "run_times": {"this_property": ["r²SCAN+rVV10 single point with electric field gradients (10 atoms, 324 k-points): 15 s on 4 vCPUs (Intel Xeon).", "r²SCAN+rVV10 single point (10 atoms, 324 k-points): 20 s on 4 vCPUs (Intel Xeon).", "Together these used 2.3 vCPU-minutes."]}}